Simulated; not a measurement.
{"formula": "BaCuHg2F8", "space_group": "P-1", "property": "relaxed structure and formation energy", "method": {"name": "r²SCAN+U (U = 3 eV on Cu)", "program": "our DFT code", "known_error": "On oxides, oxysalts and halides of mono- and divalent Cu in our tests, each left out of the fit of its elements' energies, it missed measured formation enthalpies by 0.02 eV per atom on average. Its competing phases and elements may have used any of our builds. Put on one zero, their energies agreed within 0.13 meV per atom in nine of ten, but about one magnetic run in fifty ended in another state."}, "notes": ["The values with spin–orbit coupling rest on a further run, with no atom moved and the spins started along c. All the others leave it out. In our tests on six compounds, our DFT code and VASP differed by 0.01 eV per atom on average in the coupling's effect on the formation energy.", "The hull is built from a list of measured and predicted phases of these elements, in the same method. Most of those were relaxed by a learned potential and then loosely by DFT, which in a few left the potential's cell as it was.", "The energies of the metals with a U, and of O₂, F₂ and Cl₂, each have a shift that is fitted to measured formation enthalpies.", "A label such as F1 counts that element's sites, in the structure's order.", "The formation energy is relative to bcc Ba, Cu's fitted energy, solid Hg and F₂'s fitted energy.", "Our list of phases has no other structure of this formula, so none was compared.", "Its gap is called direct or indirect in the zone of the magnetic cell, which is twice as large as the crystal's primitive cell and folds its bands.", "In our tests on five chlorides and bromides, the gap in r²SCAN with a U was up to 1.5 eV too narrow. We have tested no fluoride, whose gap may be several eV too narrow.", "r²SCAN+U can choose the wrong magnetic order, or give one to a crystal that really has none."], "caution": "Some of these results are doubtful; see the notes after them.", "values": {"formation_energy_eV_per_atom": -2.285, "energy_above_hull_meV_per_atom": 64, "band_gap_eV": 2.49, "gap_is_direct": false, "least_direct_gap_eV": 2.57, "density_g_per_cm3": 6.83, "volume_Å3_per_atom": 15.28, "magnetic_order": "antiferromagnetic", "kind_of_order_is_decided_in_this_method": true, "net_moment_μB_per_formula_unit": 0.0, "formation_energy_with_spin_orbit_eV_per_atom": -2.275, "band_gap_with_spin_orbit_eV": 2.41, "dimensions_of_bonding": 3, "is_polar": false, "nearest_neighbours_Å": {"Cu–F": 1.87, "Hg–F": 2.28, "Ba–F": 2.55}, "neighbours": {"Ba": "8 F at 2.55 to 2.73 Å", "Cu": "4 F (2 at 1.87 and 2 at 1.93 Å) [CuF₄ square]", "Hg": "7 F at 2.28 to 2.50 Å", "F1": "2 Hg at 2.28 and 2.35 Å (137° apart) and 1 Ba at 2.73 Å", "F2": "1 Cu at 1.87 Å, 1 Hg at 2.35 Å and 1 Ba at 2.64 Å", "F3": "1 Cu at 1.93 Å and 2 Hg at 2.33 and 2.50 Å", "F4": "2 Hg at 2.37 and 2.46 Å and 2 Ba at 2.55 and 2.66 Å"}, "shortest_distances_of_other_pairs_Å": {"Cu–Hg": 3.66, "Hg–Hg": 3.76, "Ba–Cu": 3.9, "Ba–Hg": 3.97}, "lowest_mixture_of_other_formulas": [{"formula": "HgF2", "space_group": "Fm-3m", "share_of_atoms": 0.5, "formation_energy_eV_per_atom": -1.628, "structure_is_from": "the Materials Project"}, {"formula": "BaCuF4", "space_group": "Cmc2_1", "share_of_atoms": 0.5, "formation_energy_eV_per_atom": -3.07, "structure_is_from": "the Materials Project"}], "energy_above_that_mixture_meV_per_atom": 64}, "structure": {"cell": {"a": 4.31, "b": 5.489, "c": 7.795, "alpha": 90.26, "beta": 84.58, "gamma": 87.15}, "sites": [["Ba", "1a", 0, 0, 0], ["Cu", "1b", 0, 0, 0.5], ["Hg", "2i", 0.4446, 0.4987, 0.2635], ["F", "2i", 0.0707, 0.3501, 0.7539], ["F", "2i", 0.1864, 0.1316, 0.2978], ["F", "2i", 0.3315, 0.7504, 0.5053], ["F", "2i", 0.4972, 0.2666, 0.0042]], "relaxed_in": "r²SCAN+U (U = 3 eV on Cu)", "before_relaxation": {"source": "a calculated one from the Alexandria database", "space_group": "P-1", "cell": {"a": 4.313, "b": 5.616, "c": 8.186, "alpha": 89.95, "beta": 86.99, "gamma": 87.07}, "sites": [["Ba", "1a", 0, 0, 0], ["Cu", "1b", 0, 0, 0.5], ["Hg", "2i", 0.4397, 0.4923, 0.2683], ["F", "2i", 0.0754, 0.3528, 0.7704], ["F", "2i", 0.141, 0.1346, 0.3024], ["F", "2i", 0.338, 0.7495, 0.4896], ["F", "2i", 0.4968, 0.2644, 0.038]]}}, "notes_on_the_results": {"notes": ["DFT reaches this structure both by itself and after a learned potential has taken the relaxation's first steps. No distortion of lower symmetry was looked for, except any that an order of spins or orbitals brings, so the crystal may be unstable against one.", "The lowest orders that were compared lie within 1 meV per magnetic atom of each other, so in this method the crystal would order only below about 10 K, if at all, unless other pairs of spins couple more strongly.", "Through its 8 F, Ba shares edges with 2 Ba and 6 Hg, and corners with 2 Cu and 2 Hg. Through its 4 F, Cu shares corners with 2 Ba and 6 Hg. Through its 7 F, Hg shares edges with 3 Ba and 2 Hg, and corners with 1 Ba, 3 Cu and 2 Hg.", "Occupations of the d shells' natural orbitals, out of 1 for each spin, with U = 3 eV on Cu: Cu, majority 1.00 × 2, 0.99 × 2, 0.98 and minority 1.00 × 2, 0.99, 0.98, 0.24.", "The electrons with a U may settle in several states, and this is the lowest that a search found in this cell."]}, "run_times": {"relaxation_and_ground_state": ["The learned potential PET-MAD, first guess at the structure, which DFT may not use (12 atoms): 22 s on 4 vCPUs (Intel Xeon).", "Our DFT code, r²SCAN+U single point, 9 runs: from 11 s (12 atoms, 48 k-points, light settings) to 62 s (24 atoms, 16 k-points, spin-polarised, light settings) on 4 vCPUs (Intel Xeon), summing to 5.1 min.", "Our DFT code, r²SCAN+U single point, 7 runs (24 atoms, spin-polarised, light settings): from 9 s to 18 s (both of those: 24 k-points) on 16 vCPUs (Intel Xeon), summing to 99 s.", "Our DFT code, r²SCAN+U search for the lowest filling of the orbitals, 3 runs (spin-polarised, light settings): from 20 s (12 atoms, 12 k-points) to 32 s (24 atoms, 12 k-points) on 4 vCPUs (Intel Xeon), summing to 84 s.", "Our DFT code, r²SCAN+U relaxation, 5 runs (spin-polarised): from 14 s (12 atoms, 48 k-points, 8 steps) to 54 s (24 atoms, 108 k-points, 2 steps) on 16 vCPUs (Intel Xeon), summing to 2.1 min.", "Our DFT code, r²SCAN+U single point with band energies, 4 runs (24 atoms, spin-polarised): from 14 s (16 k-points, bands at 14 k-points) to 2.3 min (108 k-points, bands at 37 k-points) on 16 vCPUs (Intel Xeon), summing to 4.9 min.", "Our DFT code, r²SCAN+U+SOC single point with band energies (24 atoms, 16 k-points, bands at 14 k-points): 41 s on 16 vCPUs (Intel Xeon).", "Together these used 3.0 vCPU-hours."]}}